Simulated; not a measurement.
{"step": "H in the O vacancy → the vacancy + H on a nearby anion, in a cell of charge +1", "site": "a vacancy of O", "place": "0.9 Å into the amorphous HfO₂ from interface 1, amorphous HfO₂ under amorphous Al₂O₃", "stack": "amorphous HfO₂ on amorphous Al₂O₃", "series": ["the reactions of one O vacancy (at O66, a vacancy of O) in a stack of amorphous HfO₂ on amorphous Al₂O₃, by the reagent", "the step H in the O vacancy → the vacancy + H on a nearby anion, in a cell of charge +1, at the O vacancy of amorphous HfO₂ in a stack of amorphous HfO₂ on amorphous Al₂O₃, by its depth at interface 1, amorphous HfO₂ under amorphous Al₂O₃"], "model": "The clean cell has 250 atoms and is 11.0 × 11.0 Å in the plane. It repeats 12 Å of amorphous HfO₂ and 11 Å of amorphous Al₂O₃, with no vacuum. The periodic stack has 12 Å of amorphous HfO₂ and 11 Å of amorphous Al₂O₃, with two abrupt interfaces and no hydrogen. Both glasses were melted and quenched together, with walls to keep their cations from mixing, on the learned potential NEP89, and then annealed on the learned potential PET-MAD, while a restraint kept the layers from polarising along the normal. This one was chosen from 8 that r²SCAN relaxed, by their energies, gaps, built-in fields and odd coordinations. r²SCAN aged it by keeping whichever of 210 local disturbances lowered it, and relaxed its atoms and its period at a fixed area. It is one model of many possible local structures.", "method": "Plane-wave PAW DFT in our DFT code, with waves that fade out about a cutoff of 510 eV and end at 561, the one k-point (¼, ¼, ¼) and 0.01 eV of Gaussian smearing. A model of springs sketched routes for this step, with its possible partners and the sides from which they meet. A learned potential followed those, and proposed 4 routes. The meta-GGA r²SCAN took a single point at each one's top, and relaxed the ends of each, with all atoms free in a fixed lattice. It ran a climbing-image nudged elastic band of five inner images on 1 of them. The screened hybrid HSE06 then relaxed that route's ends and band again. The values in the double range-separated hybrid HISS are single points on HSE06's structures. A charge's periodic images are removed by this study's own solution of Komsa and Pasquarello's model for layered dielectrics. A band edge is the bulk's in the same functional, lined up by the potential in its layer. Every functional's start, top and end were solved with a search for lower electronic states. This is one step at one site of one model, and another mechanism can be lower. The energies have no vibrations, tunnelling or temperature.", "known_errors": "Against 10 measured activation energies of H₂'s reaction with dangling bonds and of the H's loss, with zero-point terms, HSE06 was 0.35 eV off on average (16% of their size). That missed our marks, but beat predicting no change between like cases. The others' mean misses were: HISS 0.36 eV (17%), r²SCAN 0.39 eV (18%). At the Si and Ge of a channel, its barriers counted from H₂ in the gas were on average 0.33 eV too low (21%), and its energies to free an H atom 0.48 eV too high (18%). Some of the measured barriers count from H₂ dissolved in the oxide, which could move that first error by 0.1 eV (6%) either way. Those are all in Si, SiGe, SiC or SiO₂, and no other material's, passivant's or step's energy was checked. In 162 cases drawn at random, a wider search from another seed found a top over 0.1 eV lower in r²SCAN for 11, by up to 1.05 eV (65% of its barrier). In 124 cases, VASP's r²SCAN barrier on the same structures differed by 0.01 eV on average (0.9%).", "notes": ["In HSE06 and r²SCAN the program warned that an end may lie above its minimum, which would make the barrier from it too low.", "The two paths differ in whether Hf36–O184 changes, so some of the functionals' spread may come from that."], "conventions": "The reaction energy is the end's less the start's. Each is this route's own local minimum, with the reactants or the products side by side, and their lowest form can lie well under it. Atoms keep their numbers in the clean stack, but for added ones and the site's own H, which follow those, and z runs across the layers. Each near atom is given in one periodic image, so a bond may cross the cell's edge. An IAO charge is an atom's charge in our DFT code's intrinsic atomic orbitals. This thin cell's gap is wider than the bulk's, so it can hold a carrier on atoms that it would leave in a thick layer.", "bonds_in_HSE06": {"broken": ["Hf2–O50", "Hf29–H251", "Al158–H251"], "formed": ["Hf8–O90", "Hf22–O103", "Hf27–O44", "Hf36–O184", "O238–H251"]}, "barrier_eV": {"HSE06": 2.53, "HISS": 2.69, "r²SCAN": 2.65}, "reverse_barrier_eV": {"HSE06": 0.5, "HISS": 0.48, "r²SCAN": 0.44}, "reaction_energy_eV": {"HSE06": 2.03, "HISS": 2.21, "r²SCAN": 2.2}, "agreement_of_the_functionals": {"spread_of_the_barrier": "0.16 eV, or 6% of HSE06's barrier", "all_give_the_reaction_energy_one_sign": true}, "paths": {"HSE06": {"distance_along_it_angstrom": [0.0, 1.27, 2.15, 3.49, 4.47, 5.34, 6.38], "uncorrected_energy_eV": [0.0, -0.02, 0.13, 2.55, 2.29, 2.14, 2.06], "lengths_angstrom": {"Hf2–O50": [2.53, 2.99, 3.16, 3.17, 3.14, 3.07, 2.9], "Hf8–O90": [2.96, 2.29, 2.25, 2.24, 2.24, 2.25, 2.26], "Hf22–O103": [3.14, 3.09, 3.14, 3.11, 3.07, 2.94, 2.79], "Hf27–O44": [3.25, 3.27, 3.4, 3.31, 3.11, 2.87, 2.78], "Hf29–H251": [2.05, 2.05, 1.99, 2.08, 2.52, 2.69, 2.7], "Hf36–O184": [2.89, 2.85, 2.85, 2.72, 2.72, 2.7, 2.58], "Al158–H251": [1.71, 1.71, 1.66, 2.01, 2.57, 2.82, 2.87], "O238–H251": [2.58, 2.57, 2.33, 1.08, 0.97, 0.99, 0.99]}}, "r²SCAN": {"distance_along_it_angstrom": [0.0, 0.91, 1.82, 2.84, 3.92, 5.17, 6.59], "uncorrected_energy_eV": [0.0, 0.0, -0.04, 0.63, 2.67, 2.32, 2.23], "lengths_angstrom": {"Hf2–O50": [2.52, 2.89, 3.09, 3.21, 3.18, 3.13, 2.93], "Hf8–O90": [2.92, 2.35, 2.27, 2.26, 2.25, 2.25, 2.28], "Hf22–O103": [3.15, 3.08, 3.16, 3.1, 3.08, 3.0, 2.76], "Hf27–O44": [3.24, 3.24, 3.29, 3.34, 3.23, 2.92, 2.76], "Hf29–H251": [2.04, 2.04, 2.04, 1.96, 2.15, 2.68, 2.7], "Al158–H251": [1.71, 1.71, 1.7, 1.64, 2.1, 2.8, 2.89], "O238–H251": [2.58, 2.57, 2.56, 2.05, 1.04, 0.99, 1.0]}}}, "hydrogen's_vibrations_in_r²SCAN": {"moving_atoms_with_all_others_held": ["H251"], "harmonic_modes_per_cm": {"start": [793, 1009, 1652], "top": [166, 1203, 2309], "end": [965, 1019, 2974]}, "note": "The top's unstable mode needs atoms that are held here, so it isn't among these, and the top's zero-point term keeps a mode too many.", "zero_point_energy_to_add_eV": {"barrier": {"H": 0.014, "D": 0.01}, "reverse_barrier": {"H": -0.079, "D": -0.056}, "reaction_energy": {"H": 0.093, "D": 0.066}}}, "rates": {"about": "Estimates as (kT/h) exp(−barrier/kT), with any zero-point term above, and with no entropy or tunnelling. They are for atoms that already lie as at that end, so the supply of a reactant isn't in them. A barrier under 0.15 eV has none, nor has a path with no top between its ends, or an end that is held or that lies over a dip. The isotope ratio is from the harmonic partition functions of the modes above. An error of 0.1 eV is a factor of 18 at 125 °C, and of 6 at 400 °C.", "forward at 125 °C": {"log10_per_second": {"HSE06": -19.3, "HISS": -21.3, "r²SCAN": -20.8}, "spread_in_decades": 2.0, "rate_over_that_with_D_for_every_moving_H": 0.8}, "forward at 400 °C": {"log10_per_second": {"HSE06": -5.9, "HISS": -7.1, "r²SCAN": -6.8}, "spread_in_decades": 1.2, "rate_over_that_with_D_for_every_moving_H": 0.9}, "reverse at 125 °C": {"log10_per_second": {"HSE06": 7.6, "HISS": 7.8, "r²SCAN": 8.3}, "spread_in_decades": 0.7, "rate_over_that_with_D_for_every_moving_H": 1.6}, "reverse at 400 °C": {"log10_per_second": {"HSE06": 10.0, "HISS": 10.1, "r²SCAN": 10.4}, "spread_in_decades": 0.4, "rate_over_that_with_D_for_every_moving_H": 1.3}}, "electrons_in_HSE06": {"gap of amorphous HfO₂, eV": 5.55, "start": {"iao_charges": {"H251": -0.3, "Al158": 1.23, "Hf29": 1.55, "Hf13": 1.56, "O238": -0.8}, "localised orbitals over the valence edge of amorphous HfO₂": [{"eV": 5.31, "spin": "both", "filling": 0.0, "largest_shares": {"Hf29": 0.16, "Hf13": 0.07, "H251": 0.06, "Hf39": 0.04}}]}, "top": {"iao_charges": {"H251": 0.24, "Al158": 0.82, "Hf29": 1.43, "Hf13": 1.53, "O238": -0.76}, "localised orbitals over the valence edge of amorphous HfO₂": [{"eV": 1.97, "spin": "both", "filling": 1.0, "largest_shares": {"H251": 0.23, "Al158": 0.2, "Hf29": 0.13, "O238": 0.08}}, {"eV": 5.36, "spin": "both", "filling": 0.0, "largest_shares": {"Hf29": 0.2, "Hf24": 0.05, "O106": 0.04, "Hf9": 0.04}}]}, "end": {"iao_charges": {"H251": 0.39, "Al158": 0.74, "Hf29": 1.44, "Hf13": 1.49, "O238": -0.77}, "localised orbitals over the valence edge of amorphous HfO₂": [{"eV": 2.02, "spin": "both", "filling": 1.0, "largest_shares": {"Al158": 0.32, "Hf29": 0.19, "Hf13": 0.08, "O201": 0.05}}, {"eV": 5.27, "spin": "both", "filling": 0.0, "largest_shares": {"Hf29": 0.24, "Hf13": 0.07, "O106": 0.05, "Hf9": 0.04}}]}}, "ends_in_HSE06": {"start": [{"atom": "H251", "bonds_angstrom": {"Al158": 1.712, "Hf29": 2.049}, "bond_angles_degrees": [136.4]}, {"atom": "Al158", "bonds_angstrom": {"H251": 1.712, "O245": 1.754, "O201": 1.789, "O232": 1.823}, "bond_angles_degrees": [97.4, 101.2, 102.2, 102.6, 111.3, 136.7]}, {"atom": "Hf29", "bonds_angstrom": {"O238": 2.006, "O85": 2.022, "O237": 2.044, "H251": 2.049, "O118": 2.112, "O106": 2.113}}, {"atom": "Hf13", "bonds_angstrom": {"O83": 1.997, "O88": 2.057, "O118": 2.079, "O74": 2.112, "O44": 2.143, "O216": 2.169}}, {"atom": "O238", "bonds_angstrom": {"Al134": 1.824, "Hf29": 2.006, "Hf24": 2.113}, "bond_angles_degrees": [98.0, 106.8, 149.8]}], "end": [{"atom": "H251", "bonds_angstrom": {"O238": 0.993}}, {"atom": "Al158", "bonds_angstrom": {"O245": 1.8, "O201": 1.846, "O232": 1.912, "Hf13": 3.227, "Hf29": 3.228}}, {"atom": "Hf29", "bonds_angstrom": {"O237": 2.007, "O85": 2.024, "O118": 2.065, "O106": 2.158, "O238": 2.266, "Al158": 3.228}}, {"atom": "Hf13", "bonds_angstrom": {"O88": 2.037, "O83": 2.043, "O118": 2.126, "O74": 2.133, "O216": 2.179, "O44": 2.19, "Al158": 3.227}}, {"atom": "O238", "bonds_angstrom": {"H251": 0.993, "Al134": 1.945, "Hf29": 2.266, "Hf24": 2.314}, "bond_angles_degrees": [93.2, 100.5, 102.7, 105.0, 119.0, 129.3]}]}, "near_atoms_in_HSE06_angstrom": {"start": {"H251": [0.94, -1.28, -0.6], "O238": [-1.06, 0.33, -0.3], "Al158": [1.26, -1.21, 1.08], "Hf29": [-0.05, -0.12, -1.98], "O232": [-0.42, -1.16, 1.8], "Al134": [-1.97, -0.21, 1.18], "O85": [1.58, 1.07, -1.88], "O197": [1.59, 2.57, 0.28], "O201": [2.67, -0.11, 1.0], "O106": [-1.04, 1.68, -2.45], "Hf24": [-2.19, 2.06, -0.72], "O118": [-0.92, -2.03, -2.23], "O88": [-1.17, -3.09, 0.26], "O242": [-2.62, 1.55, 1.19], "Hf17": [3.13, 1.32, -0.46], "O247": [-3.28, -1.07, 0.22], "O245": [2.04, -2.75, 1.38], "O94": [-1.16, 3.71, -0.05], "Hf13": [0.07, -3.6, -1.3], "O50": [3.81, -0.27, -1.88], "O237": [0.14, -0.58, -3.96], "O48": [-3.61, 0.89, -1.8], "O44": [2.2, -3.4, -1.13], "Hf15": [3.85, -2.33, -1.53], "Hf2": [-4.86, -0.42, -0.93], "Al156": [2.37, -4.28, 0.42], "O179": [3.13, -2.24, -3.42], "Hf36": [1.11, -0.37, -5.74], "O103": [4.74, -4.08, -2.12], "Hf22": [-3.82, 5.34, -0.94], "Hf27": [3.84, 5.03, -2.24], "Hf8": [-4.55, -3.54, -3.22], "O90": [5.41, -1.73, -5.32], "O184": [2.75, -0.37, -8.12]}, "top, those over 0.1 Å from the start": {"H251": [0.0, 0.0, 0.0], "Al158": [1.3, -1.21, 0.96], "Hf29": [0.01, -0.17, -2.08], "O232": [-0.39, -1.1, 1.88], "Al134": [-1.94, -0.19, 1.29], "O85": [1.42, 1.3, -1.94], "O197": [1.76, 2.4, 0.43], "O201": [2.81, -0.2, 1.06], "O106": [-1.14, 1.57, -2.46], "O88": [-1.08, -3.02, 0.32], "Hf17": [3.01, 1.05, -0.59], "O247": [-3.16, -1.07, 0.3], "O245": [1.94, -2.81, 1.38], "O94": [-1.0, 3.67, -0.11], "Hf13": [-0.04, -3.64, -1.32], "O50": [3.34, -0.43, -2.04], "O237": [0.24, -0.66, -4.0], "Hf2": [-4.71, -0.58, -0.91], "Al156": [2.28, -4.34, 0.4], "O179": [3.21, -2.43, -3.5], "Hf36": [1.17, -0.41, -5.82], "Hf22": [-3.68, 5.53, -1.1], "Hf27": [3.97, 5.05, -2.23], "Hf8": [-4.84, -3.39, -3.6], "O90": [5.43, -1.98, -5.18], "O184": [2.64, -0.3, -8.11]}, "end, those over 0.1 Å from the start": {"H251": [0.07, 1.25, 0.24], "O238": [-0.65, 0.64, -0.05], "Al158": [1.29, -1.3, 0.75], "Hf29": [0.07, -0.21, -2.03], "O232": [-0.34, -1.22, 1.75], "Al134": [-1.82, -0.17, 1.28], "O85": [1.55, 1.17, -1.93], "O197": [1.5, 2.46, 0.3], "O106": [-1.1, 1.57, -2.37], "Hf24": [-2.25, 2.17, -0.72], "O88": [-1.08, -3.14, 0.25], "O247": [-2.99, -0.98, 0.16], "O245": [2.24, -2.76, 1.22], "Hf13": [0.2, -3.55, -1.28], "O50": [3.6, -0.32, -1.96], "O237": [0.3, -0.61, -3.98], "O44": [2.38, -3.74, -1.26], "Hf2": [-4.7, -0.49, -0.9], "Al156": [2.46, -4.38, 0.41], "O179": [3.22, -2.33, -3.42], "Hf36": [1.29, -0.41, -5.82], "O103": [4.86, -4.07, -2.1], "Hf22": [-3.96, 5.55, -1.04], "Hf8": [-4.73, -3.39, -3.5], "O90": [5.51, -1.98, -5.1], "O184": [2.65, -0.29, -8.02]}}, "run_times": ["r²SCAN relaxation in our DFT code (250 atoms): 68 s on 16 vCPUs (AMD EPYC).", "r²SCAN single point with a search for lower states in our DFT code, 4 runs (250 atoms): 233 to 1,100 s each on 16 vCPUs (AMD EPYC, Intel Xeon).", "sketches of the reaction's routes from a model of springs: 5 s on 2 vCPUs (Intel Xeon).", "searches for saddles and their ends with a learned potential, and not DFT (250 atoms): 29 s on one shared H100.", "r²SCAN single point in our DFT code, 4 runs (250 atoms): 44 to 52 s each on 16 vCPUs (AMD EPYC).", "r²SCAN relaxation of a reaction's end in our DFT code, 8 runs (250 atoms): 77 to 496 s each on 16 vCPUs (AMD EPYC, Intel Xeon).", "r²SCAN elastic band in our DFT code (250 atoms): 1,228 s on 16 vCPUs (AMD EPYC).", "HSE06 relaxation in our DFT code (250 atoms): 497 s on 16 vCPUs (AMD EPYC).", "HSE06 single point with a search for lower states in our DFT code (250 atoms): 50 s on one H200.", "HSE06 relaxation of a reaction's end in our DFT code, 2 runs (250 atoms): 432 to 1,375 s each on 16 vCPUs (AMD EPYC, Intel Xeon Platinum 8488C).", "HSE06 elastic band in our DFT code (250 atoms): 6,899 s on 32 vCPUs (AMD EPYC 9755).", "HSE06 single point with a search for lower states in our DFT code, 3 runs (250 atoms): 1,231 to 2,722 s each on 32 vCPUs (Intel Xeon).", "HISS single point with a search for lower states in our DFT code, 3 runs (250 atoms): 1,083 to 2,095 s each on 32 vCPUs (AMD EPYC, AMD EPYC 9755).", "HISS single point with a search for lower states in our DFT code (250 atoms): 88 s on one H200.", "r²SCAN displacements of hydrogen in our DFT code, 3 runs (250 atoms): 268 to 442 s each on 16 vCPUs (AMD EPYC, Intel Xeon)."]}